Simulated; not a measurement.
{"formula": "AgPdTi2F11", "space_group": "C2/m", "property": "relaxed structure and formation energy", "method": {"name": "r²SCAN", "program": "dft", "known_error": "On oxides and halides in our tests, it missed measured formation enthalpies by 0.07 eV per atom and volumes by 1% on average. Its competing phases and elements may have used any of our builds. Put on one zero, their energies agreed within 0.13 meV per atom in nine of ten, but about one magnetic run in fifty ended in another state."}, "notes": ["DFT took every step of the relaxation. No distortion of lower symmetry was looked for, except any that an order of spins or orbitals brings, so the crystal may be unstable against one.", "The hull is built from a list of measured and predicted phases of these elements, in the same method. Most of those were relaxed by a learned potential and then loosely by DFT, which in a few left the potential's cell as it was.", "In our tests the cohesive energies of 22 transition metals missed by 0.4 eV per atom on average, and a compound carries its elements' errors in proportion.", "A label such as F1 counts that element's sites, in the structure's order.", "Our list of phases has no other structure of this formula, so none was compared.", "Its gap is called direct or indirect in the zone of the magnetic cell, which is twice as large as the crystal's primitive cell and folds its bands.", "r²SCAN can choose the wrong magnetic order, or give one to a crystal that really has none."], "caution": "Some of these results are doubtful; see the notes after them.", "values": {"formation_energy_eV_per_atom": -2.861, "energy_above_hull_meV_per_atom": 31, "cohesive_energy_eV_per_atom": 4.59, "band_gap_eV": 1.25, "gap_is_direct": true, "least_direct_gap_eV": 1.25, "density_g_per_cm3": 4.16, "volume_Å3_per_atom": 13.81, "magnetic_order": "antiferromagnetic", "kind_of_order_is_decided_in_this_method": true, "net_moment_μB_per_formula_unit": 0.0, "dimensions_of_bonding": 3, "is_polar": false, "nearest_neighbours_Å": {"Ti–F": 1.8, "Pd–F": 2.16, "Ag–F": 2.3}, "neighbours": {"Ag": "8 F (2 at 2.30, 2 at 2.39 and 4 at 2.67 Å) [AgF₈ hexagonal bipyramid]", "Pd": "6 F (4 at 2.16 and 2 at 2.18 Å) [PdF₆ octahedron]", "Ti": "7 F at 1.80 to 2.04 Å [TiF₇ pentagonal bipyramid]", "F1": "2 Ti at 2.00 Å (180° apart)", "F2": "2 Ti at 2.04 Å (115° apart) and 1 Ag at 2.30 Å", "F3": "1 Ti at 1.87 Å and 1 Pd at 2.18 Å (Ti–F–Pd 173°)", "F4": "1 Ti at 1.80 Å and 1 Ag at 2.39 Å (Ti–F–Ag 170°)", "F5": "1 Ti at 1.93 Å, 1 Pd at 2.16 Å (Ti–F–Pd 148°) and 1 Ag at 2.67 Å"}, "shortest_distances_of_other_pairs_Å": {"Ti–Ti": 3.46, "Ag–Pd": 3.72, "Ag–Ti": 3.81, "Pd–Ti": 3.93}, "lowest_mixture_of_other_formulas": [{"formula": "PdTiF6", "space_group": "R-3", "share_of_atoms": 0.533, "formation_energy_eV_per_atom": -2.827, "structure_is_by_analogy": true}, {"formula": "Ag2TiF6", "space_group": "P-31m", "share_of_atoms": 0.3, "formation_energy_eV_per_atom": -2.602, "structure_is_by_analogy": true}, {"formula": "TiF4", "space_group": "Pnma", "share_of_atoms": 0.167, "formation_energy_eV_per_atom": -3.623, "structure_is_from": "the Materials Project"}], "energy_above_that_mixture_meV_per_atom": 31}, "structure": {"cell": {"a": 9.153, "b": 6.783, "c": 7.443, "beta": 116.29}, "sites": [["Ag", "2a", 0, 0, 0], ["Pd", "2c", 0, 0, 0.5], ["Ti", "4i", 0.493, 0, 0.7641], ["F", "2d", 0, 0.5, 0.5], ["F", "4g", 0, 0.3392, 0], ["F", "4i", 0.2651, 0, 0.6575], ["F", "4i", 0.288, 0, 0.1107], ["F", "8j", 0.0178, 0.2236, 0.3043]], "relaxed_in": "r²SCAN", "before_relaxation": {"source": "a calculated one from the Open Quantum Materials Database", "space_group": "C2/m", "cell": {"a": 8.943, "b": 6.657, "c": 7.374, "beta": 116.03}, "sites": [["Ag", "2a", 0, 0, 0], ["Pd", "2c", 0, 0, 0.5], ["Ti", "4i", 0.4927, 0, 0.7646], ["F", "2d", 0, 0.5, 0.5], ["F", "4g", 0, 0.3366, 0], ["F", "4i", 0.2613, 0, 0.6694], ["F", "4i", 0.2812, 0, 0.1068], ["F", "8j", 0.0271, 0.2174, 0.3054]]}}, "notes_on_the_results": {"notes": ["Through its 8 F, Ag shares edges with 2 Pd and 4 Ti, and corners with 2 Ti. Through its 6 F, Pd shares edges with 2 Ag, and corners with 6 Ti. Through its 7 F, Ti shares edges with 2 Ag and 1 Ti, and corners with 1 Ag, 3 Pd and 1 Ti.", "Started from a learned potential's guess instead, DFT relaxes the crystal into another form, which isn't clearly lower.", "The formation energy is relative to fcc Ag, fcc Pd (ferromagnetic in r²SCAN, unlike the real metal; the moments lower that metal by about 10 meV per Pd atom), ω-Ti (lower in r²SCAN than its usual form) and F₂ molecules.", "Without a U, the gap in r²SCAN of a compound with moments on an open d shell can be several times too narrow."]}, "run_times": {"relaxation_and_ground_state": ["The learned potential PET-MAD, first guess at the structure, which DFT may not use (15 atoms): 16 s on 4 vCPUs (AMD EPYC).", "r²SCAN single point, 8 runs (15 atoms): from 12 s (48 k-points, light settings) to 20 s (60 k-points, spin-polarised, light settings) on 4 vCPUs (AMD EPYC), summing to 2.2 min.", "r²SCAN single point, 9 runs: from 8 s (15 atoms, 240 k-points) to 34 s (30 atoms, 96 k-points, spin-polarised) on 16 vCPUs (AMD EPYC), summing to 2.0 min.", "r²SCAN relaxation, 5 runs (15 atoms): from 9 s (100 k-points, 2 steps) to 16 s (48 k-points, spin-polarised, 8 steps) on 16 vCPUs (AMD EPYC), summing to 65 s.", "r²SCAN single point with band energies, 3 runs (30 atoms, 96 k-points, spin-polarised): from 52 s (bands at 15 k-points) to 70 s (bands at 108 k-points) on 16 vCPUs (AMD EPYC), summing to 3.0 min.", "Together these used 1.8 vCPU-hours."]}}